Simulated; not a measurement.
{"subject": "A step of wet etching: the Si–N bond of Si(NH₂)₂(OH)–NHSiH₃, attacked in water by HF₂⁻, with no further water molecules", "context": "The cluster is a free molecule that stands for one site of silicon nitride, with no lattice to hold it. The etchant is met in buffered and dilute HF. Clusters and etchants are crossed systematically, so this needn't be a workable etch, and one step's rate isn't a film's etch rate.", "cluster_smiles": "N[Si:1](N)(O)[NH:2][SiH3]", "etchant_smiles": "[F-:3].F", "numbered_atoms": "1 is the centre, 2 leaves it, and 3 or an atom like it attacks. Protons on N, O, S and halogens are free to move, so the names are of the starting forms.", "total_charge": -1, "method": {"search": "A learned potential (OrbMol-v2), with a correction for the solvent that we fitted to DFT, searched at random for the complexes, intermediates and saddles, with protons passing directly or by way of the other molecules. It kept only paths on which the named etchant breaks the named bond, though a water may bind the centre too, and which leave the cluster's other bonds whole. So an attack by another of the molecules, on another bond or on a capping group may be faster. Most of that search ran on a quicker network that we taught to copy the potential, which then refined the lowest. All structures are closed shells, so no path by way of radicals, or of the solid's own electrons and holes, was searched.", "structures_and_vibrations": "B3LYP-D4 in PySCF, in a C-PCM continuum of water with SMD's radii (but at least 2 Å for metals), then converged the lowest candidates, followed each saddle downhill to both its ends by relaxations in short steps, and gave the vibrations, by differences of its forces. Its basis is def2-SVP on H to F, and def2-TZVP on heavier atoms without the main groups' f functions, with diffuse functions on N, chalcogens and halogens. Every structure, vibration and energy here is from DFT or beyond. ", "energies": "Final energies are single points by PySCF, in the def2-TZVPD basis with density fitting, in SMD's continuum of water at 25 °C, with SMD18's radii for Br and I and at least 2 Å for each metal. Elements past Kr have def2's scalar-relativistic core potentials, and there is no other relativity, no spin–orbit coupling and no counterpoise correction. The second continuum is C-PCM, with 1.2 times the van der Waals radii (1.32 Å for H, and at least 2.4 Å for metals) and no surface tensions. The values in a vacuum are on the same structures. There most ions with two or more negative charges don't bind their last electrons, which only the basis holds in. CCSD(T) is a composite estimate of its basis limit in a vacuum, with ωB97M-V's solvation energy added: Hartree–Fock in quadruple zeta, MP2's correlation extrapolated from triple and quadruple zeta (both by PySCF), and Psi4's DLPNO-CCSD(T) less its local MP2 in triple zeta, with its normal cut-offs, but for a tight one on pairs and looser ones on triples. The bases are jun-cc-pV(n+d)Z for H, B to F and Al to Cl, cc-pwCVnZ for the d block, and aug-cc-pwCVnZ less its highest diffuse shell for the heavier p block, with core potentials from Cu on. The d block's outer cores and the heavier p block's d shells are correlated, and other cores are frozen. On 14 small reactions of ours, the local approximation was 0.014 eV (0.6% of their mean size) from canonical CCSD(T) on average, and at most 0.04 eV (3%), and bound every complex a little too weakly.", "charges_and_bond_orders": "Charges, Wiberg's bond orders (both in intrinsic atomic orbitals) and frontier levels are ωB97M-V's in SMD. Atoms are numbered by their lines in that point's own structure, and angles are in degrees.", "free_energies": "A free energy adds to each method's energy the zero-point and thermal terms of a rigid rotor and harmonic oscillator, with Grimme's free-rotor entropy for soft modes, at 1 mol/L. Each state is the lowest arrangement that was found for it, with no symmetry number or entropy of conformers, so values are for one bond. Changes of conformer and of hydrogen bonds, the moves of protons away from an intermediate's centre or within the reactants' and products' complexes, and a metal's uptake of water are all taken to be fast.", "barriers_and_rates": "The barrier is the largest rise in free energy along the path, from the separate reactants, their complex, or any intermediate that is reached before that rise's top. B3LYP-D4, with estimated thermal terms, judges which minima off the path are so reached. But where such a minimum seemed deep enough to raise the barrier, and its way in lay within about 30 kJ/mol of that top, ωB97M-V at 25 °C settles it for all methods. Every method's barrier is along the path that is lowest by ωB97M-V, which needn't be its own lowest. Rates are Eyring's, with no tunnelling or recrossing. The continuum is that of pure water at 25 °C at every temperature, which is a rough stand-in for a hot or concentrated bath, and its own entropy is counted in the energy. Bringing molecules together costs a gas's entropy here, so a barrier from the separate reactants probably grows too fast with temperature, by roughly 15 kJ/mol in 100 K, and these rates give no reliable activation energy."}, "known_errors": "These calculations missed their check against measurements, in every method. On 31 measured rates of molecules in water, ωB97M-V's barriers are 13 kJ/mol (17%) off on average, which is over a hundredfold in rate. It orders 49 of 53 clearly different pairs of molecules' rates rightly, but its differences are about as far off as the measured ones are large. Against 19 etch rates of Si, Ge and their compounds, each taken as one site's barrier, it's 27 kJ/mol (30%) off, and orders only 16 of 21 clear pairs rightly, so it doesn't predict selectivities. Its 22 activation energies are 30 kJ/mol (51%) too low on average. No molecule tested an oxidation, fluoride's attack on Si, or any bond of Si or Ge but Si–O, and nothing tested HfO₂, ZrO₂, a low-k film or any III–V compound but AlN. For Si–N bonds, ωB97M-V's barriers are 38 kJ/mol (40%) too low on average against six etch rates of silicon nitride, and they wrongly make it faster than silica in dilute HF. The continuum alone hydrates a small ion too weakly, so with few waters the separate reactants lie too high, by tens of kJ/mol where there are none, and the levels above them are too low. The barrier can still be much higher, with so little water to carry a proton or hydrate the group that leaves. In our own tests, three new searches in place of the one, with an earlier and less thorough way of following them up, moved 102 barriers by 4 kJ/mol (6%) on average, 13 of them by over 10, and by at most 26. Converging and vibrating the structures again in a triple-zeta basis on every atom moved 21 smaller cases' barriers by 1.2 kJ/mol (1.4%) on average, and by at most 4. The forces leave out the grid's response. Adding it, on a finer grid, moved 34 structures' free energies by 0.3 kJ/mol on average (0.4% of a typical barrier), and by at most 3.", "separate_reactants": {"about": "The zero of every level is the cluster alone at 1 mol/L, and the etchant together with its waters at 1 mol/L, each in the continuum.", "cluster": {"centre": "Si2", "centre's_charge": 1.8, "centre's_neighbours": [{"atoms": "Si2–N5", "group": "NH(Si), which leaves", "length_ang": 1.723, "bond_order": 0.75, "charge": -1.21, "hydrogen_bonds_accepted": 0}, {"atoms": "Si2–N1", "group": "NH₂", "length_ang": 1.705, "bond_order": 0.84, "charge": -1.05, "hydrogen_bonds_accepted": 0, "angle_from_the_leaving_atom": 107}, {"atoms": "Si2–N3", "group": "NH₂", "length_ang": 1.713, "bond_order": 0.81, "charge": -1.06, "hydrogen_bonds_accepted": 0, "angle_from_the_leaving_atom": 121}, {"atoms": "Si2–O4", "group": "OH", "length_ang": 1.667, "bond_order": 0.7, "charge": -0.92, "hydrogen_bonds_accepted": 0, "angle_from_the_leaving_atom": 100}], "highest_filled_eV": -9.376, "lowest_empty_eV": 0.776}, "etchant_with_its_waters": {"molecules": "HF₂⁻", "highest_filled_eV": -11.583}}, "mechanism": "associative: the centre takes a new group, and the bond breaks afterwards", "lowest_path_found": [{"point": "the reactants' complex", "molecules": "Si₂H₉N₃O + HF₂⁻", "free_energy_at_25_C_kJ_per_mol": {"ωB97M-V": 6.6, "PBE0-D3(BJ)": 5.7, "r²SCAN-D4": 0.7, "LC-ωPBE-D3(BJ)": 11.8, "CCSD(T)": 6.6, "ωB97M-V in C-PCM": 8.7}, "energy_without_thermal_terms_by_ωB97M-V_kJ_per_mol": -34.7, "centre": "Si2", "centre's_charge": 1.79, "centre's_neighbours": [{"atoms": "Si2–N5", "group": "NH(Si), which leaves", "length_ang": 1.729, "bond_order": 0.74, "charge": -1.21, "hydrogen_bonds_accepted": 0}, {"atoms": "Si2–N1", "group": "NH₂", "length_ang": 1.717, "bond_order": 0.8, "charge": -1.06, "hydrogen_bonds_accepted": 0, "angle_from_the_leaving_atom": 120}, {"atoms": "Si2–N3", "group": "NH₂", "length_ang": 1.714, "bond_order": 0.81, "charge": -1.06, "hydrogen_bonds_accepted": 0, "angle_from_the_leaving_atom": 104}, {"atoms": "Si2–O4", "group": "OH", "length_ang": 1.65, "bond_order": 0.75, "charge": -0.95, "hydrogen_bonds_accepted": 0, "angle_from_the_leaving_atom": 107}]}, {"point": "saddle 1", "what": "Between the two ends of its descents, Si2–F8 forms.", "unstable_mode_per_cm": "176i", "that_mode_mostly_changes": ["Si2–F8"], "free_energy_at_25_C_kJ_per_mol": {"ωB97M-V": 58.8, "PBE0-D3(BJ)": 62.3, "r²SCAN-D4": 55.4, "LC-ωPBE-D3(BJ)": 61.5, "CCSD(T)": 64.8, "ωB97M-V in C-PCM": 63.4}, "energy_without_thermal_terms_by_ωB97M-V_kJ_per_mol": 8.9, "centre": "Si2", "centre's_charge": 1.81, "centre's_neighbours": [{"atoms": "Si2–N5", "group": "NH(Si), which leaves", "length_ang": 1.731, "bond_order": 0.74, "charge": -1.21, "hydrogen_bonds_accepted": 0}, {"atoms": "Si2–N1", "group": "NH₃", "length_ang": 1.818, "bond_order": 0.56, "charge": -0.84, "hydrogen_bonds_accepted": 0, "angle_from_the_leaving_atom": 103}, {"atoms": "Si2–N3", "group": "NH₂", "length_ang": 1.695, "bond_order": 0.86, "charge": -1.04, "hydrogen_bonds_accepted": 0, "angle_from_the_leaving_atom": 105}, {"atoms": "Si2–O4", "group": "OH", "length_ang": 1.655, "bond_order": 0.74, "charge": -0.92, "hydrogen_bonds_accepted": 0, "angle_from_the_leaving_atom": 100}, {"atoms": "Si2–F8", "group": "F", "length_ang": 2.377, "bond_order": 0.16, "charge": -0.82, "hydrogen_bonds_accepted": 0, "angle_from_the_leaving_atom": 174}]}, {"point": "intermediate 1", "what": "an adduct", "molecules": "Si₂H₁₀N₃OF + F⁻", "free_energy_at_25_C_kJ_per_mol": {"ωB97M-V": -16.6, "PBE0-D3(BJ)": -9.5, "r²SCAN-D4": -21.2, "LC-ωPBE-D3(BJ)": -9.1, "CCSD(T)": -18.0, "ωB97M-V in C-PCM": -8.7}, "energy_without_thermal_terms_by_ωB97M-V_kJ_per_mol": -79.4, "centre": "Si2", "centre's_charge": 1.8, "centre's_neighbours": [{"atoms": "Si2–N5", "group": "NH(Si), which leaves", "length_ang": 1.747, "bond_order": 0.72, "charge": -1.19, "hydrogen_bonds_accepted": 0}, {"atoms": "Si2–N1", "group": "NH₂", "length_ang": 1.728, "bond_order": 0.79, "charge": -1.06, "hydrogen_bonds_accepted": 0, "angle_from_the_leaving_atom": 124}, {"atoms": "Si2–N3", "group": "NH₃", "length_ang": 2.029, "bond_order": 0.4, "charge": -0.79, "hydrogen_bonds_accepted": 0, "angle_from_the_leaving_atom": 90}, {"atoms": "Si2–O4", "group": "OH", "length_ang": 1.672, "bond_order": 0.72, "charge": -0.98, "hydrogen_bonds_accepted": 0, "angle_from_the_leaving_atom": 118}, {"atoms": "Si2–F7", "group": "F", "length_ang": 1.728, "bond_order": 0.46, "charge": -0.65, "hydrogen_bonds_accepted": 0, "angle_from_the_leaving_atom": 90}]}, {"point": "saddle 2", "what": "Between the two ends of its descents, H18 moves from N1 to N5.", "unstable_mode_per_cm": "498i", "that_mode_mostly_changes": ["N1–H18", "N5–H18"], "free_energy_at_25_C_kJ_per_mol": {"ωB97M-V": 53.5, "PBE0-D3(BJ)": 65.2, "r²SCAN-D4": 55.0, "LC-ωPBE-D3(BJ)": 67.9, "CCSD(T)": 51.1, "ωB97M-V in C-PCM": 57.7}, "energy_without_thermal_terms_by_ωB97M-V_kJ_per_mol": 2.0, "centre": "Si2", "centre's_charge": 1.76, "centre's_neighbours": [{"atoms": "Si2–N5", "group": "NH(Si), which leaves", "length_ang": 1.774, "bond_order": 0.66, "charge": -1.19, "hydrogen_bonds_accepted": 1}, {"atoms": "Si2–N1", "group": "NH₂", "length_ang": 1.753, "bond_order": 0.73, "charge": -1.05, "hydrogen_bonds_accepted": 1, "angle_from_the_leaving_atom": 111}, {"atoms": "Si2–N3", "group": "NH₂", "length_ang": 1.74, "bond_order": 0.78, "charge": -1.05, "hydrogen_bonds_accepted": 0, "angle_from_the_leaving_atom": 123}, {"atoms": "Si2–O4", "group": "OH", "length_ang": 1.774, "bond_order": 0.55, "charge": -0.98, "hydrogen_bonds_accepted": 0, "angle_from_the_leaving_atom": 94}, {"atoms": "Si2–F7", "group": "F", "length_ang": 1.798, "bond_order": 0.4, "charge": -0.68, "hydrogen_bonds_accepted": 0, "angle_from_the_leaving_atom": 86}], "other_changing_bonds": [{"atoms": "N1–H18", "length_ang": 2.247, "bond_order": 0.04}, {"atoms": "N5–H18", "length_ang": 2.128, "bond_order": 0.05}]}, {"point": "intermediate 2", "what": "an adduct", "molecules": "Si₂H₁₀N₃OF + F⁻", "free_energy_at_25_C_kJ_per_mol": {"ωB97M-V": 14.7, "PBE0-D3(BJ)": 21.9, "r²SCAN-D4": 11.9, "LC-ωPBE-D3(BJ)": 22.1, "CCSD(T)": 15.1, "ωB97M-V in C-PCM": 22.8}, "energy_without_thermal_terms_by_ωB97M-V_kJ_per_mol": -44.0, "centre": "Si2", "centre's_charge": 1.8, "centre's_neighbours": [{"atoms": "Si2–N5", "group": "NH₂(Si), which leaves", "length_ang": 2.127, "bond_order": 0.33, "charge": -0.97, "hydrogen_bonds_accepted": 0}, {"atoms": "Si2–N1", "group": "NH₂", "length_ang": 1.738, "bond_order": 0.76, "charge": -1.05, "hydrogen_bonds_accepted": 0, "angle_from_the_leaving_atom": 87}, {"atoms": "Si2–N3", "group": "NH₂", "length_ang": 1.725, "bond_order": 0.8, "charge": -1.05, "hydrogen_bonds_accepted": 0, "angle_from_the_leaving_atom": 86}, {"atoms": "Si2–O4", "group": "OH", "length_ang": 1.67, "bond_order": 0.72, "charge": -0.98, "hydrogen_bonds_accepted": 0, "angle_from_the_leaving_atom": 88}, {"atoms": "Si2–F7", "group": "F", "length_ang": 1.71, "bond_order": 0.49, "charge": -0.66, "hydrogen_bonds_accepted": 0, "angle_from_the_leaving_atom": 177}]}, {"point": "saddle 3", "what": "Between the two ends of its descents, Si2–N5 breaks.", "unstable_mode_per_cm": "136i", "that_mode_mostly_changes": ["Si2–N5"], "free_energy_at_25_C_kJ_per_mol": {"ωB97M-V": 14.2, "PBE0-D3(BJ)": 22.2, "r²SCAN-D4": 11.4, "LC-ωPBE-D3(BJ)": 24.4, "CCSD(T)": 15.9, "ωB97M-V in C-PCM": 21.2}, "energy_without_thermal_terms_by_ωB97M-V_kJ_per_mol": -42.1, "note": "By ωB97M-V, with the thermal terms, it lies under a neighbouring minimum, and so is no barrier from that side.", "centre": "Si2", "centre's_charge": 1.83, "centre's_neighbours": [{"atoms": "Si2–N5", "group": "NH₂(Si), which leaves", "length_ang": 2.391, "bond_order": 0.21, "charge": -1.0, "hydrogen_bonds_accepted": 0}, {"atoms": "Si2–N1", "group": "NH₂", "length_ang": 1.726, "bond_order": 0.78, "charge": -1.06, "hydrogen_bonds_accepted": 0, "angle_from_the_leaving_atom": 85}, {"atoms": "Si2–N3", "group": "NH₂", "length_ang": 1.722, "bond_order": 0.8, "charge": -1.05, "hydrogen_bonds_accepted": 0, "angle_from_the_leaving_atom": 83}, {"atoms": "Si2–O4", "group": "OH", "length_ang": 1.649, "bond_order": 0.75, "charge": -0.98, "hydrogen_bonds_accepted": 0, "angle_from_the_leaving_atom": 84}, {"atoms": "Si2–F8", "group": "F", "length_ang": 1.68, "bond_order": 0.52, "charge": -0.64, "hydrogen_bonds_accepted": 0, "angle_from_the_leaving_atom": 178}]}, {"point": "the products' complex", "molecules": "SiH₅N₂OF₂⁻ + SiH₅N", "free_energy_at_25_C_kJ_per_mol": {"ωB97M-V": -38.9, "PBE0-D3(BJ)": -26.1, "r²SCAN-D4": -39.9, "LC-ωPBE-D3(BJ)": -24.3, "CCSD(T)": -41.9, "ωB97M-V in C-PCM": -33.8}, "energy_without_thermal_terms_by_ωB97M-V_kJ_per_mol": -92.5, "centre": "Si2", "centre's_charge": 1.86, "centre's_neighbours": [{"atoms": "Si2–N5", "group": "NH₂(Si), which leaves", "length_ang": 3.872, "bond_order": 0, "charge": -1.06, "hydrogen_bonds_accepted": 0}, {"atoms": "Si2–N1", "group": "NH₂", "length_ang": 1.745, "bond_order": 0.73, "charge": -1.04, "hydrogen_bonds_accepted": 1}, {"atoms": "Si2–N3", "group": "NH₂", "length_ang": 1.732, "bond_order": 0.77, "charge": -1.05, "hydrogen_bonds_accepted": 0}, {"atoms": "Si2–O4", "group": "OH", "length_ang": 1.702, "bond_order": 0.66, "charge": -0.94, "hydrogen_bonds_accepted": 0}, {"atoms": "Si2–F7", "group": "F", "length_ang": 1.735, "bond_order": 0.45, "charge": -0.68, "hydrogen_bonds_accepted": 0}, {"atoms": "Si2–F8", "group": "F", "length_ang": 1.756, "bond_order": 0.44, "charge": -0.69, "hydrogen_bonds_accepted": 0}]}], "another_path": {"mechanism": "associative: the centre takes a new group, and the bond breaks afterwards", "points": ["the reactants' complex", {"point": "saddle 4", "what": "Between the two ends of its descents, Si2–F7 forms and H14 moves from F8 to N5.", "unstable_mode_per_cm": "188i", "that_mode_mostly_changes": ["Si2–F7"], "free_energy_at_25_C_kJ_per_mol": {"ωB97M-V": 74.4, "PBE0-D3(BJ)": 78.4, "r²SCAN-D4": 70.3, "LC-ωPBE-D3(BJ)": 81.0, "CCSD(T)": 78.8, "ωB97M-V in C-PCM": 78.4}, "energy_without_thermal_terms_by_ωB97M-V_kJ_per_mol": 29.4, "centre": "Si2", "centre's_charge": 1.78, "centre's_neighbours": [{"atoms": "Si2–N5", "group": "NH(Si), which leaves", "length_ang": 1.795, "bond_order": 0.61, "charge": -1.12, "hydrogen_bonds_accepted": 1}, {"atoms": "Si2–N1", "group": "NH₂", "length_ang": 1.746, "bond_order": 0.74, "charge": -1.07, "hydrogen_bonds_accepted": 0, "angle_from_the_leaving_atom": 105}, {"atoms": "Si2–N3", "group": "NH₂", "length_ang": 1.712, "bond_order": 0.82, "charge": -1.05, "hydrogen_bonds_accepted": 0, "angle_from_the_leaving_atom": 114}, {"atoms": "Si2–O4", "group": "OH", "length_ang": 1.669, "bond_order": 0.72, "charge": -0.93, "hydrogen_bonds_accepted": 0, "angle_from_the_leaving_atom": 110}, {"atoms": "Si2–F7", "group": "F", "length_ang": 2.274, "bond_order": 0.19, "charge": -0.81, "hydrogen_bonds_accepted": 0, "angle_from_the_leaving_atom": 79}], "other_changing_bonds": [{"atoms": "N5–H14", "length_ang": 1.438, "bond_order": 0.3}, {"atoms": "F8–H14", "length_ang": 1.051, "bond_order": 0.51}]}, "intermediate 2", "saddle 3", "the products' complex"]}, "net_reaction": {"about": "That bond's reaction with the neutral reagent, between separate molecules in the continuum with no explicit water, each at 1 mol/L but for water, which is pure. Against eight measured equilibria, ωB97M-V's net reactions are 28 kJ/mol (109%) too favourable for the four in which HF replaces a borate's OH, and 6 (47%) off on average for the rest. Against the NBS tables (Wagman et al., J. Phys. Chem. Ref. Data 11, Suppl. 2, 1982), ωB97M-V in SMD hydrates a lone HF 14 kJ/mol (43%) too weakly, and a water 4 kJ/mol (16%) too strongly, which by itself makes the side with HF too high.", "smiles": "F + N[Si](N)(O)N[SiH3] >> N[SiH3] + N[Si](N)(O)F", "free_energy_at_25_C_kJ_per_mol": {"ωB97M-V": -82.7, "PBE0-D3(BJ)": -78.6, "r²SCAN-D4": -87.0, "LC-ωPBE-D3(BJ)": -78.6, "CCSD(T)": -80.7, "ωB97M-V in C-PCM": -83.0}, "energy_without_thermal_terms_by_ωB97M-V_kJ_per_mol": -74.8}, "other_saddles_or_held_points": {"about": "These are the structures' own B3LYP-D4 energies, with no thermal terms, above the reactants' complex. None is on the paths above.", "list": [{"between": ["the products' complex", "an adduct"], "is_a_saddle": true, "energy_kJ_per_mol": 42.7, "changing_bonds_ang": ["Si–N 2.31"]}, {"between": ["the reactants' complex", "an adduct"], "is_a_saddle": true, "energy_kJ_per_mol": 45.1, "changing_bonds_ang": ["Si–F 2.29"]}, {"between": ["the reactants' complex", "an adduct"], "is_a_saddle": true, "energy_kJ_per_mol": 62.9, "changing_bonds_ang": ["Si–F 2.38"]}, {"between": ["an adduct", "an adduct"], "is_a_saddle": true, "energy_kJ_per_mol": 72.4, "changing_bonds_ang": ["N–H 2.25", "N–H 2.12"]}, {"between": ["intermediate 2", "an adduct"], "is_a_saddle": true, "energy_kJ_per_mol": 73.2, "changing_bonds_ang": ["N–H 2.13", "F–H 0.95"]}]}, "starts_in_the_search": 10616, "series": ["Si–NHSiH₃, with NH₂ or OH on the centre, in which what changes is the number of OH groups on the centre", "Si(NH₂)₂(OH)–NHSiH₃ with each etchant"], "structures_ang": {"the separate cluster": ["N -0.468 0.579 2.081", "Si -0.015 0.574 0.437", "N 1.290 1.677 0.331", "O -1.118 1.071 -0.710", "N 0.180 -1.072 -0.034", "Si -0.251 -1.839 -1.521", "H -0.494 1.441 2.620", "H -1.112 -0.114 2.453", "H 1.650 1.953 -0.581", "H 2.042 1.643 1.017", "H -1.260 2.024 -0.802", "H 0.674 -1.667 0.631", "H -1.722 -1.955 -1.709", "H 0.326 -3.207 -1.509", "H 0.279 -1.109 -2.703"], "the reactants' complex": ["N -1.931 -0.655 -1.428", "Si -0.576 0.196 -0.804", "N 0.593 0.114 -2.055", "O -1.218 1.659 -0.393", "N 0.251 -0.410 0.588", "Si 1.429 -1.666 0.656", "F -0.090 1.233 3.137", "F -0.182 2.961 1.626", "H -2.822 -0.591 -0.940", "H -1.800 -1.592 -1.803", "H 0.323 0.249 -3.027", "H 1.547 0.430 -1.896", "H -0.793 2.180 0.338", "H 0.024 0.022 1.488", "H 2.771 -1.252 0.160", "H 1.582 -2.097 2.069", "H 1.018 -2.838 -0.163", "H -0.127 2.060 2.445"], "saddle 1": ["N -1.085 -1.315 -0.265", "Si 0.151 -0.021 -0.587", "N 1.576 -0.710 -1.192", "O -0.587 1.331 -1.191", "N 0.553 0.540 1.000", "Si 0.067 1.995 1.784", "F -0.186 -3.204 1.111", "F -0.597 -0.629 -2.759", "H -1.415 -1.675 -1.168", "H -1.900 -0.947 0.236", "H 2.479 -0.469 -0.792", "H 1.629 -1.052 -2.146", "H -0.891 1.082 -2.087", "H 1.116 -0.090 1.572", "H -1.412 2.154 1.826", "H 0.608 3.218 1.132", "H 0.573 1.953 3.180", "H -0.677 -2.160 0.346"], "intermediate 1": ["N 1.803 -0.587 0.684", "Si 0.126 -0.459 0.284", "N 0.096 1.329 1.242", "O -1.002 -1.024 1.381", "N -0.470 0.318 -1.163", "Si -0.743 -0.446 -2.681", "F 0.159 -1.970 -0.554", "F -0.742 0.236 3.595", "H 2.368 0.179 1.037", "H 2.373 -1.320 0.274", "H -0.016 1.141 2.260", "H -0.717 1.892 0.975", "H -0.973 -0.573 2.278", "H -0.650 1.319 -1.149", "H 0.475 -1.050 -3.286", "H -1.784 -1.509 -2.649", "H -1.222 0.607 -3.620", "H 0.919 1.918 1.092"], "saddle 2": ["N -0.463 -1.933 0.147", "Si 0.468 -0.498 0.531", "N 1.398 -0.269 1.984", "O 1.916 -1.086 -0.307", "N 0.156 0.795 -0.643", "Si -0.956 2.091 -0.434", "F -0.966 0.119 1.423", "F -1.443 -0.838 -2.480", "H -1.329 -2.122 0.646", "H 0.016 -2.798 -0.087", "H 1.042 0.309 2.738", "H 2.413 -0.260 1.948", "H 1.740 -1.363 -1.216", "H 0.882 0.952 -1.339", "H -0.763 3.028 -1.580", "H -0.765 2.900 0.802", "H -2.382 1.670 -0.468", "H -0.965 -0.699 -1.663"], "intermediate 2": ["N 1.242 -0.816 1.029", "Si -0.465 -0.914 0.715", "N -1.588 0.218 1.371", "O -0.969 -1.999 -0.450", "N -0.148 0.502 -0.840", "Si 0.907 1.903 -0.569", "F -0.736 -1.995 2.012", "F 0.215 -1.460 -2.658", "H 1.904 -0.667 0.273", "H 1.621 -1.500 1.681", "H -1.941 1.043 0.899", "H -2.159 -0.035 2.172", "H -0.554 -1.862 -1.353", "H -1.087 0.808 -1.116", "H 0.651 2.472 0.771", "H 0.631 2.940 -1.595", "H 2.310 1.455 -0.697", "H 0.165 -0.094 -1.646"], "saddle 3": ["N -0.665 -0.177 1.677", "Si 0.448 0.926 0.953", "N -0.052 2.146 -0.154", "O 2.038 0.489 0.904", "N 0.254 -0.493 -0.962", "Si -1.297 -1.148 -1.447", "F 2.443 -1.841 0.048", "F 0.551 1.969 2.265", "H -0.787 -0.098 2.685", "H -0.699 -1.154 1.401", "H -0.407 3.017 0.234", "H -0.490 1.943 -1.046", "H 2.247 -0.450 0.575", "H 0.684 0.085 -1.689", "H -2.293 -0.052 -1.487", "H -1.251 -1.785 -2.791", "H -1.694 -2.170 -0.452", "H 0.970 -1.206 -0.712"], "the products' complex": ["N -1.543 -0.814 0.662", "Si -0.281 -0.173 1.683", "N 1.145 0.584 1.057", "O -0.449 -0.293 3.373", "N -0.476 -0.178 -2.184", "Si 1.082 0.484 -2.477", "F 0.520 -1.712 1.690", "F -1.094 1.384 1.702", "H -1.669 -1.822 0.615", "H -2.440 -0.337 0.632", "H 1.902 0.032 0.667", "H 1.116 1.521 0.671", "H -0.897 0.480 3.742", "H -0.791 -0.370 -1.221", "H 1.254 0.576 -3.951", "H 2.241 -0.297 -1.951", "H 1.184 1.847 -1.897", "H -0.805 -0.911 -2.812"], "saddle 4": ["N -0.578 1.308 -1.378", "Si -0.939 0.137 -0.134", "N -1.330 1.187 1.161", "O -2.032 -0.788 -0.990", "N 0.589 -0.774 0.100", "Si 2.037 0.032 0.680", "F -1.582 -1.431 1.383", "F 1.153 -1.905 -2.044", "H -0.354 0.950 -2.305", "H 0.070 2.060 -1.155", "H -1.705 0.812 2.026", "H -1.666 2.126 0.962", "H -2.313 -1.503 -0.391", "H 0.908 -1.419 -1.145", "H 3.182 -0.904 0.558", "H 1.916 0.441 2.101", "H 2.290 1.230 -0.152", "H 0.353 -1.558 0.722"]}, "run_times": ["search by a learned potential (OrbMol-v2) plus a model of solvation, 2 runs (15 to 18 atoms): 139 to 1,017 s each on 16 vCPUs (AMD EPYC, Intel Xeon).", "convergence of saddles, with the descents to their ends, by B3LYP-D4 in C-PCM water, in PySCF, 9 runs (18 atoms): 165 to 437 s each on 8 vCPUs (AMD EPYC).", "relaxation of the lowest candidates by B3LYP-D4 in C-PCM water, in PySCF, 4 runs (18 atoms): 196 to 282 s each on 8 vCPUs (AMD EPYC, Intel Xeon).", "vibrations by B3LYP-D4 in C-PCM water, in PySCF, 9 runs (15 to 18 atoms): 123 to 355 s each on 16 vCPUs (AMD EPYC, Intel Xeon).", "def2-TZVPD single points in PySCF, in four functionals in SMD water, and in ωB97M-V also in C-PCM and a vacuum, 14 runs (2 to 18 atoms): 11 to 383 s each on 4 vCPUs (AMD EPYC, Intel Xeon).", "relaxation of the lowest candidates by B3LYP-D4 in C-PCM water, in PySCF, 6 runs (2 to 15 atoms): 12 to 186 s each on 4 vCPUs (AMD EPYC).", "search by a learned potential (OrbMol-v2) plus a model of solvation, 4 runs (2 to 10 atoms): 11 to 41 s each on 4 vCPUs (AMD EPYC).", "vibrations by B3LYP-D4 in C-PCM water, in PySCF, 4 runs (2 to 10 atoms): 6 to 106 s each on 4 vCPUs (AMD EPYC)."]}